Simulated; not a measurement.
{"material": "GaAs₀.₈₁₂₅Sb₀.₁₈₇₅/Zn₀.₅₆₂₅Cd₀.₄₃₇₅S on Ge(110)", "family": "junctions between semiconductors of different families", "design": {"substrate": "Ge", "face": "110", "first": "GaAs0.8125Sb0.1875", "second": "Zn0.5625Cd0.4375S"}, "junction": "GaAs₀.₈₁₂₅Sb₀.₁₈₇₅/Zn₀.₅₆₂₅Cd₀.₄₃₇₅S on Ge(110)", "substrate": "Ge", "face": "110", "method": "VASP. Each layer is strained to the substrate's lattice and relaxed in r²SCAN+rVV10. Its band edges are HSE06's, plus the shift that spin–orbit coupling gives the valence edge in r²SCAN. A superlattice of the two, relaxed in r²SCAN, lines them up. An alloy's conduction edge is the centre of its lowest unfolded valley. Its valence edge comes from the centre of its cell's three top levels, split again by the standard three-band formula, with its parents' calculated splitting under this strain and the cell's own strength of spin–orbit coupling.", "check_against_measurements": {"summary": "Against 14 measured junctions between families, the barrier for holes missed by 0.38 eV on average and by up to 0.75. Ten have germanium or its tin alloy as one side, six of them from one laboratory, and all ten steps came out too large in size. Only two join a III–V to a II–VI, and both came out about 0.2 eV too small. The other two, with silicon and copper chloride, came out 0.6 eV too small, and silicon-rich layers were left out of these rules after that was seen. Ten were measured on (001), where the offset depends on the interface's make-up, and all were calculated on (110). Barriers for electrons missed by 0.34 on average, their changes were no better than predicting none, and the gaps weren't scored.", "properties": {"barrier for holes": {"bar": "missed, with values 0.38 eV off on average against a bar of 0.34, though its error in a change is 0.17 where predicting no change has 0.49", "least_change_taken_as_resolved": "0.65 eV"}}, "failed": {"barrier for electrons": "an error in a change of 0.34 eV, against a bar of 0.17 and 0.33 for predicting no change"}}, "limits": "The atoms are at rest and the interfaces abrupt. Each layer is taken as coherent and uniform, whether or not it could be grown so. This method's gaps are mostly too small, by up to about 0.3 eV in cubic III–V compounds, 0.5 in cubic II–VI ones and 0.9 in ZnO, so it can close a narrow gap that is really open. Real interfaces between families mix and dope each other, which is left out. Against the centre of the top levels in cells of 256 atoms, in r²SCAN without spin–orbit coupling, an alloy's valence edge was mostly within 0.04 eV, but up to 0.12 too low in alloys of very unlike anions, whose highest, partly localised level lay up to 0.18 above it. The small cell also mixes the valleys, so the conduction edge can lie 0.3 eV above the cell's lowest level, and is then uncertain by about 0.1.", "definition": "A barrier is the step in energy that a carrier meets in passing from the first layer into the second, as the mean of the superlattice's two interfaces. For electrons it is the second layer's conduction edge less the first's, and for holes the first layer's valence edge less the second's.", "barriers_eV": {"HSE06": {"electrons": -0.292, "holes": 1.693}, "HSE06 with spin–orbit coupling": {"electrons": -0.292, "holes": 1.807}}, "alignment_as_calculated": "of type II, with electrons in the second layer and holes in the first, whose edges lie 0.75 eV apart, though its smaller barrier is near enough to zero for the method's error to change the type", "first_layer": {"material": "GaAs0.8125Sb0.1875", "cell": "one special quasirandom structure of 32 atoms", "unstrained_a_by_Vegards_law_A": 5.737, "mean_strain_in_plane_percent": -1.52, "strain_along_growth_axis_percent": 0.96, "mean_tensile_stress_in_plane_GPa": -2.4, "mean_bond_lengths_A": {"Ga–As": 2.444, "Ga–Sb": 2.577}, "band_gap_eV": {"HSE06": 1.162, "HSE06 with spin–orbit coupling": 1.043}, "HSE06_valleys_above_conduction_edge_eV": {"Γ": [0.0], "L": [0.41, 0.41, 0.15, 0.15], "Δ": [0.58, 0.58, 0.36], "X": [0.65, 0.65, 0.39]}, "splitting_of_top_two_valence_bands_from_its_parents_under_this_strain_eV": 0.106, "small_cells_own_highest_level_above_the_valence_edge_eV": 0.067, "structure_before_relaxing": {"cell_A": [[7.99, 0.0, 0.0], [0.0, 11.3, 0.0], [0.0, 0.0, 8.188]], "symbols": ["Ga", "As", "Ga", "As", "Ga", "As", "Ga", "As", "Ga", "As", "Ga", "As", "Ga", "As", "Ga", "Sb", "Ga", "As", "Ga", "As", "Ga", "As", "Ga", "Sb", "Ga", "As", "Ga", "As", "Ga", "As", "Ga", "Sb"], "positions_A": [[0.0, 0.0, 1.024], [0.0, 1.412, 3.071], [1.998, 2.825, 3.071], [1.998, 4.238, 1.024], [0.0, 0.0, 5.118], [0.0, 1.412, 7.165], [1.998, 2.825, 7.165], [1.998, 4.238, 5.118], [0.0, 5.65, 1.024], [0.0, 7.062, 3.071], [1.998, 8.475, 3.071], [1.998, 9.888, 1.024], [0.0, 5.65, 5.118], [0.0, 7.062, 7.165], [1.998, 8.475, 7.165], [1.998, 9.888, 5.118], [3.995, 0.0, 1.024], [3.995, 1.412, 3.071], [5.993, 2.825, 3.071], [5.993, 4.238, 1.024], [3.995, 0.0, 5.118], [3.995, 1.412, 7.165], [5.993, 2.825, 7.165], [5.993, 4.238, 5.118], [3.995, 5.65, 1.024], [3.995, 7.062, 3.071], [5.993, 8.475, 3.071], [5.993, 9.888, 1.024], [3.995, 5.65, 5.118], [3.995, 7.062, 7.165], [5.993, 8.475, 7.165], [5.993, 9.888, 5.118]]}, "structure_after_relaxing": {"cell_A": [[7.99, 0.0, 0.0], [0.0, 11.3, 0.0], [0.0, 0.0, 8.191]], "symbols": ["Ga", "As", "Ga", "As", "Ga", "As", "Ga", "As", "Ga", "As", "Ga", "As", "Ga", "As", "Ga", "Sb", "Ga", "As", "Ga", "As", "Ga", "As", "Ga", "Sb", "Ga", "As", "Ga", "As", "Ga", "As", "Ga", "Sb"], "positions_A": [[0.012, -0.02, 1.024], [0.015, 1.428, 3.021], [1.998, 2.859, 3.052], [1.998, 4.225, 1.024], [-0.002, 0.173, 5.119], [0.015, 1.428, 7.218], [1.998, 2.859, 7.187], [1.998, 4.228, 5.119], [0.007, 5.613, 1.024], [0.017, 7.026, 3.025], [1.998, 8.435, 2.965], [1.998, 9.878, 1.024], [0.087, 5.729, 5.119], [0.017, 7.026, 7.214], [1.998, 8.435, 7.274], [1.998, 9.879, 5.119], [3.983, -0.02, 1.024], [3.98, 1.428, 3.021], [5.993, 2.788, 2.964], [5.993, 4.233, 1.024], [3.997, 0.173, 5.119], [3.98, 1.428, 7.218], [5.993, 2.788, 7.275], [5.993, 4.223, 5.119], [3.989, 5.613, 1.024], [3.978, 7.026, 3.025], [5.993, 8.409, 2.981], [5.993, 9.87, 1.024], [3.908, 5.729, 5.119], [3.978, 7.026, 7.214], [5.993, 8.409, 7.258], [5.993, 9.875, 5.12]]}}, "second_layer": {"material": "Zn0.5625Cd0.4375S", "cell": "one special quasirandom structure of 32 atoms", "unstrained_a_by_Vegards_law_A": 5.586, "mean_strain_in_plane_percent": 1.15, "strain_along_growth_axis_percent": -1.28, "mean_tensile_stress_in_plane_GPa": 1.3, "mean_bond_lengths_A": {"Cd–S": 2.531, "Zn–S": 2.353}, "band_gap_eV": {"HSE06": 2.563, "HSE06 with spin–orbit coupling": 2.558}, "HSE06_valleys_above_conduction_edge_eV": {"Γ": [0.0], "L": [1.53, 1.53, 1.67, 1.68], "X": [1.76, 1.76, 1.7], "Δ": [1.89, 1.9, 1.85]}, "splitting_of_top_two_valence_bands_from_its_parents_under_this_strain_eV": 0.088, "small_cells_own_highest_level_above_the_valence_edge_eV": 0.026, "structure_before_relaxing": {"cell_A": [[7.99, 0.0, 0.0], [0.0, 11.3, 0.0], [0.0, 0.0, 7.846]], "symbols": ["Zn", "S", "Zn", "S", "Zn", "S", "Cd", "S", "Zn", "S", "Zn", "S", "Zn", "S", "Zn", "S", "Zn", "S", "Cd", "S", "Cd", "S", "Cd", "S", "Cd", "S", "Zn", "S", "Cd", "S", "Cd", "S"], "positions_A": [[0.0, 0.0, 0.981], [0.0, 1.412, 2.942], [1.998, 2.825, 2.942], [1.998, 4.238, 0.981], [0.0, 0.0, 4.904], [0.0, 1.412, 6.865], [1.998, 2.825, 6.865], [1.998, 4.238, 4.904], [0.0, 5.65, 0.981], [0.0, 7.062, 2.942], [1.998, 8.475, 2.942], [1.998, 9.888, 0.981], [0.0, 5.65, 4.904], [0.0, 7.062, 6.865], [1.998, 8.475, 6.865], [1.998, 9.888, 4.904], [3.995, 0.0, 0.981], [3.995, 1.412, 2.942], [5.993, 2.825, 2.942], [5.993, 4.238, 0.981], [3.995, 0.0, 4.904], [3.995, 1.412, 6.865], [5.993, 2.825, 6.865], [5.993, 4.238, 4.904], [3.995, 5.65, 0.981], [3.995, 7.062, 2.942], [5.993, 8.475, 2.942], [5.993, 9.888, 0.981], [3.995, 5.65, 4.904], [3.995, 7.062, 6.865], [5.993, 8.475, 6.865], [5.993, 9.888, 4.904]]}, "structure_after_relaxing": {"cell_A": [[7.99, 0.0, 0.0], [0.0, 11.3, 0.0], [0.0, 0.0, 7.798]], "symbols": ["Zn", "S", "Zn", "S", "Zn", "S", "Cd", "S", "Zn", "S", "Zn", "S", "Zn", "S", "Zn", "S", "Zn", "S", "Cd", "S", "Cd", "S", "Cd", "S", "Cd", "S", "Zn", "S", "Cd", "S", "Cd", "S"], "positions_A": [[0.034, -0.083, 1.009], [0.123, 1.282, 2.928], [1.927, 2.78, 2.903], [1.864, 4.249, 1.09], [0.039, -0.088, 4.84], [0.008, 1.155, 6.82], [1.945, 2.782, 6.83], [1.877, 4.229, 4.749], [0.033, 5.71, 1.011], [0.011, 7.116, 2.906], [1.946, 8.502, 2.899], [1.981, 9.874, 0.978], [0.038, 5.712, 4.83], [0.135, 6.983, 6.832], [1.935, 8.494, 6.852], [1.865, 9.765, 4.876], [3.952, -0.063, 1.017], [3.864, 1.446, 2.821], [6.046, 2.758, 2.913], [6.107, 4.387, 0.98], [3.951, -0.101, 4.831], [4.002, 1.308, 6.928], [6.061, 2.777, 6.837], [6.108, 4.369, 4.871], [3.945, 5.692, 1.026], [4.006, 7.356, 2.924], [6.065, 8.51, 2.899], [5.998, 10.004, 1.097], [3.951, 5.695, 4.825], [3.877, 7.221, 6.827], [6.069, 8.484, 6.862], [6.118, 9.892, 4.764]]}}, "superlattice_before_relaxing": {"cell_A": [[7.99, 0.0, 0.0], [0.0, 11.3, 0.0], [0.0, 0.0, 31.979]], "symbols": ["Ga", "As", "Ga", "As", "Ga", "As", "Ga", "As", "Ga", "As", "Ga", "As", "Ga", "As", "Ga", "Sb", "Ga", "As", "Ga", "As", "Ga", "As", "Ga", "Sb", "Ga", "As", "Ga", "As", "Ga", "As", "Ga", "Sb", "Ga", "As", "Ga", "As", "Ga", "As", "Ga", "As", "Ga", "As", "Ga", "As", "Ga", "As", "Ga", "Sb", "Ga", "As", "Ga", "As", "Ga", "As", "Ga", "Sb", "Ga", "As", "Ga", "As", "Ga", "As", "Ga", "Sb", "Zn", "S", "Zn", "S", "Zn", "S", "Cd", "S", "Zn", "S", "Zn", "S", "Zn", "S", "Zn", "S", "Zn", "S", "Cd", "S", "Cd", "S", "Cd", "S", "Cd", "S", "Zn", "S", "Cd", "S", "Cd", "S", "Zn", "S", "Zn", "S", "Zn", "S", "Cd", "S", "Zn", "S", "Zn", "S", "Zn", "S", "Zn", "S", "Zn", "S", "Cd", "S", "Cd", "S", "Cd", "S", "Cd", "S", "Zn", "S", "Cd", "S", "Cd", "S"], "positions_A": [[0.012, 11.28, 1.024], [0.015, 1.428, 3.021], [1.998, 2.859, 3.052], [1.998, 4.225, 1.024], [7.989, 0.173, 5.119], [0.015, 1.428, 7.218], [1.998, 2.859, 7.187], [1.998, 4.228, 5.119], [0.007, 5.613, 1.024], [0.017, 7.026, 3.025], [1.998, 8.435, 2.965], [1.998, 9.878, 1.024], [0.087, 5.729, 5.119], [0.017, 7.026, 7.214], [1.998, 8.435, 7.274], [1.998, 9.879, 5.119], [3.983, 11.28, 1.024], [3.98, 1.428, 3.021], [5.993, 2.788, 2.964], [5.993, 4.233, 1.024], [3.997, 0.173, 5.119], [3.98, 1.428, 7.218], [5.993, 2.788, 7.275], [5.993, 4.223, 5.119], [3.989, 5.613, 1.024], [3.978, 7.026, 3.025], [5.993, 8.409, 2.981], [5.993, 9.87, 1.024], [3.908, 5.729, 5.119], [3.978, 7.026, 7.214], [5.993, 8.409, 7.258], [5.993, 9.875, 5.12], [0.012, 11.28, 9.215], [0.015, 1.428, 11.212], [1.998, 2.859, 11.243], [1.998, 4.225, 9.215], [7.989, 0.173, 13.311], [0.015, 1.428, 15.409], [1.998, 2.859, 15.379], [1.998, 4.228, 13.311], [0.007, 5.613, 9.215], [0.017, 7.026, 11.216], [1.998, 8.435, 11.156], [1.998, 9.878, 9.215], [0.087, 5.729, 13.311], [0.017, 7.026, 15.405], [1.998, 8.435, 15.465], [1.998, 9.879, 13.311], [3.983, 11.28, 9.215], [3.98, 1.428, 11.212], [5.993, 2.788, 11.156], [5.993, 4.233, 9.215], [3.997, 0.173, 13.311], [3.98, 1.428, 15.409], [5.993, 2.788, 15.466], [5.993, 4.223, 13.311], [3.989, 5.613, 9.215], [3.978, 7.026, 11.216], [5.993, 8.409, 11.172], [5.993, 9.87, 9.215], [3.908, 5.729, 13.311], [3.978, 7.026, 15.405], [5.993, 8.409, 15.449], [5.993, 9.875, 13.311], [0.034, 11.217, 17.392], [0.123, 1.282, 19.31], [1.927, 2.78, 19.285], [1.864, 4.249, 17.472], [0.039, 11.212, 21.222], [0.008, 1.155, 23.202], [1.945, 2.782, 23.212], [1.877, 4.229, 21.131], [0.033, 5.71, 17.393], [0.011, 7.116, 19.288], [1.946, 8.502, 19.282], [1.981, 9.874, 17.36], [0.038, 5.712, 21.212], [0.135, 6.983, 23.214], [1.935, 8.494, 23.234], [1.865, 9.765, 21.258], [3.952, 11.237, 17.4], [3.864, 1.446, 19.203], [6.046, 2.758, 19.296], [6.107, 4.387, 17.362], [3.951, 11.199, 21.213], [4.002, 1.308, 23.311], [6.061, 2.777, 23.22], [6.108, 4.369, 21.254], [3.945, 5.692, 17.408], [4.006, 7.356, 19.306], [6.065, 8.51, 19.281], [5.998, 10.004, 17.479], [3.951, 5.695, 21.207], [3.877, 7.221, 23.209], [6.069, 8.484, 23.245], [6.118, 9.892, 21.147], [0.034, 11.217, 25.19], [0.123, 1.282, 27.109], [1.927, 2.78, 27.083], [1.864, 4.249, 25.271], [0.039, 11.212, 29.021], [0.008, 1.155, 31.001], [1.945, 2.782, 31.011], [1.877, 4.229, 28.93], [0.033, 5.71, 25.191], [0.011, 7.116, 27.087], [1.946, 8.502, 27.08], [1.981, 9.874, 25.158], [0.038, 5.712, 29.011], [0.135, 6.983, 31.012], [1.935, 8.494, 31.033], [1.865, 9.765, 29.057], [3.952, 11.237, 25.198], [3.864, 1.446, 27.002], [6.046, 2.758, 27.094], [6.107, 4.387, 25.161], [3.951, 11.199, 29.012], [4.002, 1.308, 31.109], [6.061, 2.777, 31.018], [6.108, 4.369, 29.052], [3.945, 5.692, 25.207], [4.006, 7.356, 27.104], [6.065, 8.51, 27.08], [5.998, 10.004, 25.277], [3.951, 5.695, 29.006], [3.877, 7.221, 31.007], [6.069, 8.484, 31.043], [6.118, 9.892, 28.945]]}, "superlattice_after_relaxing": {"cell_A": [[7.99, 0.0, 0.0], [0.0, 11.3, 0.0], [0.0, 0.0, 31.979]], "symbols": ["Ga", "As", "Ga", "As", "Ga", "As", "Ga", "As", "Ga", "As", "Ga", "As", "Ga", "As", "Ga", "Sb", "Ga", "As", "Ga", "As", "Ga", "As", "Ga", "Sb", "Ga", "As", "Ga", "As", "Ga", "As", "Ga", "Sb", "Ga", "As", "Ga", "As", "Ga", "As", "Ga", "As", "Ga", "As", "Ga", "As", "Ga", "As", "Ga", "Sb", "Ga", "As", "Ga", "As", "Ga", "As", "Ga", "Sb", "Ga", "As", "Ga", "As", "Ga", "As", "Ga", "Sb", "Zn", "S", "Zn", "S", "Zn", "S", "Cd", "S", "Zn", "S", "Zn", "S", "Zn", "S", "Zn", "S", "Zn", "S", "Cd", "S", "Cd", "S", "Cd", "S", "Cd", "S", "Zn", "S", "Cd", "S", "Cd", "S", "Zn", "S", "Zn", "S", "Zn", "S", "Cd", "S", "Zn", "S", "Zn", "S", "Zn", "S", "Zn", "S", "Zn", "S", "Cd", "S", "Cd", "S", "Cd", "S", "Cd", "S", "Zn", "S", "Cd", "S", "Cd", "S"], "positions_A": [[0.029, 11.318, 1.099], [0.021, 1.584, 3.008], [1.996, 3.022, 3.127], [1.997, 4.348, 1.106], [7.986, 0.321, 5.113], [0.016, 1.565, 7.223], [1.995, 2.996, 7.237], [1.995, 4.374, 5.185], [0.02, 5.721, 1.086], [0.018, 7.187, 3.044], [1.996, 8.596, 2.969], [1.991, 9.91, 0.945], [0.077, 5.863, 5.132], [0.013, 7.168, 7.225], [1.994, 8.579, 7.286], [1.995, 10.031, 5.129], [3.956, 11.33, 1.122], [3.969, 1.579, 3.037], [5.99, 2.945, 2.964], [5.989, 4.398, 1.033], [3.998, 0.319, 5.136], [3.978, 1.568, 7.239], [5.994, 2.921, 7.305], [5.991, 4.345, 5.144], [3.971, 5.737, 1.129], [3.974, 7.187, 3.079], [5.992, 8.56, 3.042], [5.988, 9.999, 1.101], [3.914, 5.862, 5.146], [3.981, 7.176, 7.22], [5.995, 8.558, 7.302], [5.993, 10.024, 5.172], [0.016, 11.42, 9.22], [0.016, 1.584, 11.201], [2.0, 3.006, 11.273], [1.999, 4.373, 9.249], [7.987, 0.328, 13.284], [0.021, 1.462, 15.429], [1.981, 2.903, 15.355], [1.998, 4.369, 13.348], [0.007, 5.757, 9.229], [0.016, 7.163, 11.233], [1.999, 8.569, 11.19], [1.997, 10.012, 9.24], [0.087, 5.879, 13.332], [0.029, 7.109, 15.45], [1.981, 8.544, 15.453], [1.994, 10.041, 13.334], [3.98, 11.419, 9.232], [3.981, 1.573, 11.22], [5.991, 2.937, 11.182], [5.993, 4.377, 9.235], [4.001, 0.33, 13.318], [3.983, 1.504, 15.446], [6.018, 2.836, 15.441], [5.993, 4.364, 13.346], [3.99, 5.755, 9.203], [3.981, 7.162, 11.194], [5.993, 8.548, 11.208], [5.994, 10.015, 9.255], [3.909, 5.879, 13.276], [3.976, 7.191, 15.32], [6.019, 8.503, 15.43], [5.999, 10.029, 13.335], [0.028, 11.196, 17.307], [0.119, 1.135, 19.321], [1.924, 2.627, 19.221], [1.872, 4.105, 17.383], [0.036, 11.061, 21.216], [0.004, 1.009, 23.195], [1.942, 2.644, 23.157], [1.875, 4.091, 21.064], [0.025, 5.593, 17.342], [0.013, 6.968, 19.278], [1.955, 8.349, 19.279], [1.994, 9.83, 17.419], [0.037, 5.577, 21.199], [0.129, 6.842, 23.199], [1.935, 8.347, 23.22], [1.864, 9.614, 21.25], [3.968, 11.207, 17.294], [3.867, 1.302, 19.199], [6.045, 2.594, 19.296], [6.112, 4.196, 17.335], [3.945, 11.05, 21.203], [3.997, 1.167, 23.297], [6.057, 2.637, 23.19], [6.106, 4.234, 21.223], [3.963, 5.571, 17.307], [4.01, 7.201, 19.263], [6.067, 8.366, 19.216], [6.002, 9.859, 17.369], [3.947, 5.562, 21.186], [3.873, 7.067, 23.205], [6.06, 8.344, 23.197], [6.114, 9.746, 21.085], [0.031, 11.072, 25.19], [0.125, 1.133, 27.111], [1.925, 2.642, 27.055], [1.864, 4.099, 25.23], [0.046, 11.059, 29.031], [0.004, 1.11, 30.972], [1.95, 2.763, 31.051], [1.875, 4.103, 28.884], [0.033, 5.565, 25.173], [0.015, 6.982, 27.061], [1.959, 8.359, 27.052], [1.982, 9.731, 25.139], [0.035, 5.569, 28.977], [0.121, 6.876, 30.982], [1.957, 8.375, 31.037], [1.878, 9.607, 29.031], [3.949, 11.1, 25.191], [3.86, 1.297, 27.004], [6.044, 2.606, 27.061], [6.107, 4.242, 25.133], [3.953, 11.052, 29.024], [3.998, 1.239, 31.088], [6.049, 2.753, 31.042], [6.108, 4.242, 28.99], [3.944, 5.553, 25.221], [4.01, 7.201, 27.139], [6.066, 8.37, 27.05], [5.993, 9.855, 25.242], [3.949, 5.553, 29.063], [3.888, 7.017, 31.143], [6.051, 8.403, 31.058], [6.119, 9.749, 28.914]]}, "run_times": ["r²SCAN+rVV10 relaxation of a strained layer in VASP, 2 runs (32 atoms): 1,695 to 1,930 s each on 16 vCPUs (AMD EPYC, Intel Xeon).", "r²SCAN and HSE06 levels of a strained layer in VASP, 2 runs (32 atoms): 1,201 to 2,529 s each on 16 vCPUs (AMD EPYC, Intel Xeon).", "r²SCAN levels of a strained layer, without and with spin–orbit coupling, in VASP, 2 runs (32 atoms): 815 to 1,064 s each on 16 vCPUs (AMD EPYC).", "r²SCAN relaxation of the superlattice in VASP (128 atoms): 3,871 s on 60 vCPUs (AMD EPYC)."]}